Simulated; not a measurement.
{"property": "charge levels of a point defect", "host": "orthorhombic Si₂N₂O", "formula": "Si2N2O", "space_group": "Cmc2_1", "defect": "O on a site of N", "symbol": "O_N", "method": "The defects' values and the gaps are calculated by DFT, and not measured. The main ones are the hybrid HSE06's, with PBE0's and r²SCAN's beside them where those were obtained. The program is the DFT code, a plane-wave PAW code, at 420 eV, with one mean-value k-point in each supercell. In every functional the cell is held at r²SCAN's lattice, and the host's sites and the distances between them are r²SCAN's. At each charge r²SCAN relaxed many starts in the small cell (sites, bonds made or broken, spins and random moves), and the best of those in the main cell. HSE06 then relaxed the best few at the charges that might be stable, with further starts where a carrier might settle on one atom. PBE0, whose gap is wider, relaxed HSE06's lowest states again. Charged cells have Kumagai and Oba's correction (Phys. Rev. B 89, 195205), by our own code, with the static permittivity. Band edges are the perfect crystal's in the same functional, a hybrid's from a coarse mesh plus r²SCAN's change to a fine one, and they aren't shifted to the measured gap. As a check of the size, r²SCAN's lowest structures were relaxed again in the large cell. There is no spin–orbit coupling, dispersion term or vibrational energy. Each run's spin is collinear and fixed. Open shells with no net spin were tried only on dangling bonds in a covalent crystal, or where some moments had turned over by themselves. Holes on separate anions were mostly tried only with parallel spins, so their net spin is undecided.", "known_error": "Against 60 measured levels of pairs, most of them in Si and none a deep one in an oxide, this method's HSE06 missed by 0.09 eV on average and by at most 0.42, so close levels or spins may be in the wrong order, and 14 of the 60 came out metastable or at or beyond a band's edge. Against 18 measured binding energies HSE06 missed by 0.21 eV on average and by at most 0.74, nearly always binding too strongly. Other functionals' values weren't checked against measurements. Levels in wide-gap oxides and nitrides are probably less sure, since they move with the share of exact exchange. The large cell moved about 95% of r²SCAN's levels and bindings by 0.09 eV or less, though it tends to move a layered host's further. Searching 61 defects again, with three times the random moves, found a lower state in HSE06 for 5 of them, by 0.2 to 0.5 eV, and at 7 of 183 stable charges.", "definitions": "Each charge has the lowest sites, shape and spin that were found for it, so a level may join states on unlike sites. Levels are thermodynamic. Stable charges, structures and unlabelled values are HSE06's. A level at or just beyond an edge is of a localised state, and may lie inside the real gap, above all where HSE06's is too narrow. Another functional's values are for the same charges, from its own valence band, and may lie outside its own gap. They're left out where no such state was obtained in it, or its lowest isn't counted. A state isn't counted if a carrier has over 30% of its weight spread on the far half of the atoms, so shallow, hydrogen-like levels are missing, and such a donor or acceptor shows as charged across the gap. Nor is one in which the host breaks down at an extreme charge, by joining its anions with more holes than the parts bring or by further atoms leaving their sites, though most that have a milder charge's shape do count, as do most pairs with v_O at +2. Such states weren't searched in full. A state's energy is its cell's less the perfect cell's, with its electrons exchanged at the valence band's top and no reservoir for its atoms. Its nearest atoms are in Å from its middle. An atom's moment is the spin in its share of the cell, which can be a neighbour's dangling bond's. A small v is a vacancy.", "notes_with_values_in_HSE06_unless_they_name_another_method": ["Some of these results are doubtful; see the notes after them."], "band_gap_eV": {"HSE06": 6.61, "PBE0": 7.36, "r2SCAN": 5.61}, "stable_charges_in_HSE06": [1, -1, -3], "charge_transition_levels": [{"transition": "(+1/-1)", "above_valence_band_eV": {"HSE06": 4.56, "PBE0": 4.95, "r2SCAN": 3.88, "r2SCAN_in_the_large_cell": 3.87}, "below_conduction_band_in_HSE06_eV": 2.05}, {"transition": "(-1/-3)", "above_valence_band_eV": {"HSE06": 6.2, "PBE0": 6.59, "r2SCAN": 5.52, "r2SCAN_in_the_large_cell": 5.56}, "below_conduction_band_in_HSE06_eV": 0.41}], "levels_of_metastable_charges_between": [{"transition": "(+1/0)", "above_valence_band_eV": {"HSE06": 4.67, "PBE0": 5.06, "r2SCAN": 3.91, "r2SCAN_in_the_large_cell": 3.9}, "below_conduction_band_in_HSE06_eV": 1.94}, {"transition": "(0/-1)", "above_valence_band_eV": {"HSE06": 4.44, "PBE0": 4.84, "r2SCAN": 3.85, "r2SCAN_in_the_large_cell": 3.84}, "below_conduction_band_in_HSE06_eV": 2.17}, {"transition": "(-1/-2)", "above_valence_band_eV": {"HSE06": 6.38, "PBE0": 6.78, "r2SCAN": 5.7, "r2SCAN_in_the_large_cell": 5.75}, "below_conduction_band_in_HSE06_eV": 0.22}, {"transition": "(-2/-3)", "above_valence_band_eV": {"HSE06": 6.01, "PBE0": 6.4, "r2SCAN": 5.34, "r2SCAN_in_the_large_cell": 5.36}, "below_conduction_band_in_HSE06_eV": 0.6}], "states": [{"method": "HSE06", "charge": 1, "stable_for_fermi_levels_eV": [0.0, 4.56], "net_spin_μB": 0, "structure": "One O lies on a 3-fold site of N, with 3 Si at 1.77 to 1.80 Å.", "energy_eV": {"HSE06": -184.859}, "of_which_Kumagai_Oba_correction_eV": 0.265, "nearest_atoms": ["O 0.00 0.00 0.00", "Si 0.43 0.16 1.71", "Si -0.91 1.31 -0.80", "Si 0.43 -1.55 -0.80"]}, {"method": "HSE06", "charge": 0, "stable_for_fermi_levels_eV": null, "net_spin_μB": 1, "structure": "One O lies on a 3-fold site of N, with 2 Si at 1.63 Å. Its largest moments, in μB, are 0.62 on Si.", "energy_eV": {"HSE06": -180.19}, "of_which_Kumagai_Oba_correction_eV": 0}, {"method": "HSE06", "charge": -1, "stable_for_fermi_levels_eV": [4.56, 6.2], "net_spin_μB": 0, "structure": "One O lies between the sites, with 2 Si at 1.58 to 1.70 Å. A 3-fold site of N is empty, 1.24 Å from the O.", "energy_eV": {"HSE06": -175.749}, "of_which_Kumagai_Oba_correction_eV": 0.256, "nearest_atoms": ["O 0.53 0.32 0.05", "Si -0.20 -0.52 1.33", "Si 0.15 1.55 -0.88", "Si -1.45 -1.57 -0.57", "O 1.35 -0.94 1.90", "O 1.65 2.17 -1.01"], "next_state_found": {"method": "HSE06", "higher_by_eV": {"HSE06": 0.04}, "net_spin_μB": 0, "structure": "One Si lies between the sites, with 1 O at 1.68 Å and 2 N at 1.89 to 1.90 Å. One O lies on a 3-fold site of N, with 2 Si at 1.62 Å. A 4-fold site of Si is empty, 1.28 Å from the Si and 1.96 Å from the O. Those two atoms are 3.20 Å apart."}}, {"method": "HSE06", "charge": -2, "stable_for_fermi_levels_eV": null, "net_spin_μB": 1, "structure": "One O lies between the sites, with 3 Si at 1.75 to 1.88 Å and 1 N at 2.29 Å. A 3-fold site of N is empty, 1.36 Å from the O. Its largest moments, in μB, are 0.27 on Si, 0.18 on Si and 0.18 on Si.", "energy_eV": {"HSE06": -169.366}, "of_which_Kumagai_Oba_correction_eV": 0.984}, {"method": "HSE06", "charge": -3, "stable_for_fermi_levels_eV": [6.2, 6.61], "net_spin_μB": 0, "structure": "One O lies between the sites, with 2 Si at 1.73 to 1.76 Å. A 3-fold site of N is empty, 1.89 Å from the O. Of the host's other atoms, these have drawn together: Si–Si from 2.94 to 2.34 Å.", "energy_eV": {"HSE06": -163.355}, "of_which_Kumagai_Oba_correction_eV": 2.222, "nearest_atoms": ["O -0.69 0.04 -0.64", "Si 0.42 -0.04 1.86", "Si 1.56 1.24 0.05", "Si 0.04 -1.43 0.01", "Si 0.11 0.11 -2.16", "N 0.70 -1.47 -1.69", "O -1.32 0.60 -2.87"], "next_state_found": {"method": "HSE06", "higher_by_eV": {"HSE06": 0.07}, "net_spin_μB": 0, "structure": "One O lies between the sites, with 3 Si at 1.79 to 1.91 Å and 2 N at 2.30 to 2.33 Å. A 3-fold site of N is empty, 1.49 Å from the O. Of the host's other atoms, these have drawn together: Si–Si from 2.94 to 2.36 Å and Si–Si from 2.96 to 2.40 Å."}}, {"method": "HSE06", "charge": -4, "stable_for_fermi_levels_eV": null, "net_spin_μB": 1, "structure": "One O lies between the sites, with 2 Si at 1.73 to 1.76 Å. A 3-fold site of N is empty, 1.96 Å from the O. Of the host's other atoms, these have drawn together: Si–Si from 2.94 to 2.32 Å and Si–Si from 2.96 to 2.47 Å. Its largest moments, in μB, are 0.23 on Si, 0.21 on Si and 0.17 on Si.", "energy_eV": {"HSE06": -155.661}, "of_which_Kumagai_Oba_correction_eV": 3.965}], "search": {"charges_tried": [-5, -4, -3, -2, -1, 0, 1], "r2SCAN_relaxations_in_the_small_cell": 517, "r2SCAN_relaxations_in_the_main_cell": 51, "HSE06_relaxations": 26}, "host_crystal": {"lattice": "relaxed in r²SCAN", "primitive_cell_Å": ["0.0000 0.0000 4.8561", "4.4422 2.7507 0.0000", "-4.4422 2.7507 0.0000"], "atoms_Å": ["Si -2.8714 3.5795 4.8557", "Si 2.8714 1.9219 2.4276", "Si 2.8714 3.5795 4.8557", "Si -2.8714 1.9219 2.4276", "O 0.0000 1.1598 0.2482", "O 0.0000 4.3416 2.6763", "N -2.5025 3.4336 3.1812", "N 2.5025 2.0679 0.7531", "N 2.5025 3.4336 3.1812", "N -2.5025 2.0679 0.7531"], "static_permittivity_in_r2SCAN_xx_yy_zz": [5.3, 6.1, 6.4], "supercells": {"small": {"atoms": 80, "nearest_image_Å": 10.4}, "main": {"atoms": 160, "nearest_image_Å": 13.5, "matrix": [[-2, 2, 1], [-2, -2, -1], [0, -2, 1]], "k_point": [0.23, 0.27, -0.25]}, "large": {"atoms": 320, "nearest_image_Å": 17.2}}}, "notes_on_the_results": {"notes_with_values_in_HSE06_unless_they_name_another_method": ["O_N(-3) has more electrons than such parts usually hold, near the conduction band, so some may be the host's own."]}, "run_times": ["search of many r²SCAN relaxations, four at a time, in the small cell, 7 runs (80 atoms): 550 to 2,429 s each on 16 vCPUs (AMD EPYC).", "r²SCAN relaxation, in the main cell, 52 runs: 28 to 270 s each on 8 vCPUs (AMD EPYC).", "HSE06 band edges, in the primitive cell (10 atoms): 25 s on 32 vCPUs (AMD EPYC).", "r²SCAN band edges, in the primitive cell, 2 runs (10 atoms): 5 to 22 s each on 32 vCPUs (AMD EPYC).", "HSE06 relaxation, in the main cell, 27 runs: 5 to 13 s each on one H100.", "r²SCAN relaxation, in the large cell, 6 runs: 4 to 9 s each on one H100.", "PBE0 relaxation, in the main cell, 6 runs: 5 to 7 s each on one H100.", "PBE0 band edges, in the primitive cell (10 atoms): 18 s on 32 vCPUs (AMD EPYC)."]}